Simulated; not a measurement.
{"formula": "Ti2Pd4Pt", "space_group": "C2/m", "property": "orbital make-up of the electronic states", "method": {"name": "r²SCAN, with Löwdin's projections of the states", "program": "our DFT code", "known_error": "In our tests on 61 crystals, our DFT code and VASP agreed within 0.05 eV on a centre and 1 point on a share nine times in ten, but another choice of orbitals often changes a share by 10 to 60% of itself, and typically moves a centre by 0.1 eV, or by 0.3 for an early metal's d and 0.7 for a metal's p."}, "notes": ["Our DFT code projects the states on free atoms' orbitals, made orthogonal by Löwdin's method, and our own script averages over energy, so counts and shares are approximate.", "A shell's centre is the mean energy of the middle 80% of its filled states, over all its element's atoms, and its marks are the means around their 10% and 90% points. Its count includes its share of the bonds, so a formally empty shell has one too.", "Energies are from the Fermi level, and states are counted down to −12 eV, or −17 for Ti 3d. A shell may have gaps between its marks, so its centre is a mean and needn't be a level. Weight in a distant band can pull a mark far out, and the centre too.", "Densities of states are of both spins, and are converged to about 5%, except beside narrow peaks and in dips. Those at the Fermi level are averaged over about 0.1 eV, so beside a steep edge they take in its tail.", "The rest of the states lies in shells that aren't named, such as most elements' outer s, or in no orbital, as between the atoms. Most metals' empty p shells aren't projected on, so their neighbours' counts and shares take in part of that weight.", "These states are calculated without spin–orbit coupling, which would split Pt 5d."], "values": {"filled_shells": {"Ti 3d": {"electrons_per_atom": 2.7, "centre_eV": -2.26, "lower_mark_eV": -5.0, "upper_mark_eV": -0.3}, "Pd 4d": {"electrons_per_atom": 9.2, "centre_eV": -3.2, "lower_mark_eV": -5.1, "upper_mark_eV": -1.3}, "Pt 5d": {"electrons_per_atom": 9.0, "centre_eV": -3.66, "lower_mark_eV": -5.4, "upper_mark_eV": -1.1}}, "states_at_the_fermi_level_per_eV_per_atom": 0.43, "mean_states_per_eV_per_atom_in_ranges_from_the_fermi_level": {"−1.5 to 0 eV": 0.9, "−0.3 to 0 eV": 0.61, "0 to 0.3 eV": 0.38, "0 to 1.5 eV": 0.73}, "shares_at_the_fermi_level_percent": {"Ti 3d": 50, "Pd 4d": 18, "Pt 5d": 7, "the rest": 25}, "states_at_the_fermi_level_per_eV_per_atom_of_its_element": {"Ti 3d": 0.74, "Pd 4d": 0.14, "Pt 5d": 0.22}}, "structure": {"cell": {"a": 8.954, "b": 3.775, "c": 6.264, "beta": 97.6}, "sites": [["Ti", "4i", 0.4245, 0, 0.2716], ["Pd", "4i", 0.1355, 0, 0.426], ["Pd", "4i", 0.282, 0, 0.8549], ["Pt", "2a", 0, 0, 0]], "relaxed_in": "r²SCAN", "starting_structure": "a calculated one from the Alexandria database"}, "ground_state": {"method": "r²SCAN", "program": "our DFT code", "energy_above_hull_meV_per_atom": 54, "magnetic_order": "none"}, "notes_on_the_results": {"notes": ["Within 1.5 eV of the Fermi level the density of states, per eV and atom and averaged over about 0.1 eV, is highest (1.23) at the upper end of that range. Within 1.5 eV of the Fermi level it is lowest (0.38) at +0.20 eV."]}, "run_times": {"this_property": ["Our DFT code, r²SCAN single point with density of states (7 atoms, 600 k-points, 3,971-point k-mesh for the density of states): 41 s on 16 vCPUs (AMD EPYC)."]}}